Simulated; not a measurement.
{"formula": "MnIr6Al5", "space_group": "Cmmm", "property": "surface energy and work function", "of": {"face": "(0 0 1)", "termination": "half a plane of Al, with 3 Ir at 1.49 Å beneath it as cut"}, "method": {"name": "r²SCAN on a slab", "program": "dft", "known_error": "In our r²SCAN tests on four faces of Fe and Ni, work functions were 0.25 to 1.0 eV too low, and Fe's mean surface energy matched measurement; other magnets' are untested."}, "notes": ["The slab was started in the crystal's magnetic order, and no other was tried at the face.", "The surface stress is rough: in our test on one face of a metal, it went from 0.8 to 1.9 N/m with the mesh and the thickness.", "The moments are sizes, for each element's outermost atoms, however deep those lie. Each is within a sphere whose radius is about 0.4 of its atom's shortest bond, so a change in that bond at the face changes the value by that alone.", "The cut leaves half of one plane on each side, and a face that ends in a whole plane can have very different values.", "The cut breaks 44.4 Ir–Al (2.57 to 2.62 Å), 29.6 Al–Al (3.00 Å), 11.1 Ir–Ir (2.94 to 2.99 Å) and 3.7 Mn–Al (3.00 Å) bonds per nm², for the two new faces together.", "The slab is bare and stoichiometric. A learned potential (PET-OMat) chose its cut and starting positions, from which r²SCAN relaxed it. A reconstruction may have been missed, and no other thickness was tried.", "The values leave out spin–orbit coupling.", "The remaining notes are on the crystal's structure and ground state.", "r²SCAN can give a metal moments that are too large, or that the real one lacks, and can choose the wrong order."], "caution": "The crystal's structure or ground state is in some doubt; see the notes after the results.", "structure": {"cell": {"a": 4.243, "b": 12.729, "c": 6.007}, "sites": [["Mn", "2a", 0, 0, 0], ["Ir", "4l", 0, 0.5, 0.2553], ["Ir", "8n", 0, 0.1686, 0.2513], ["Al", "2d", 0, 0, 0.5], ["Al", "4i", 0, 0.3355, 0], ["Al", "4j", 0, 0.3332, 0.5]], "relaxed_in": "r²SCAN", "starting_structure": "a calculated one from the Alexandria database", "slab": {"atoms": 48, "thickness_A": 12.0, "surface_cell": {"a": 4.24, "b": 12.73, "gamma": 90.0}}}, "values": {"surface_energy_J_per_m2": 2.81, "work_function_eV": 4.22, "tensile_surface_stress_averaged_over_directions_N_per_m": 3.1, "outer_atoms_move_out_from_slab_middle_A": {"Al": -0.24}, "moment_within_spheres_of_topmost_atoms_μB": {"Mn": 3.56}, "their_moment_within_spheres_in_the_crystal_μB": {"Mn": 3.87}}, "ground_state": {"method": "r²SCAN", "program": "dft", "energy_above_hull_meV_per_atom": 0, "magnetic_order": "ferromagnetic", "kind_of_order_is_decided_in_this_method": false}, "notes_on_the_results": {"notes": ["Another cut of this face gives 3.0 J/m², as the mean of its two sides.", "Another cut of this face gives 2.77 J/m².", "The remaining notes are on the crystal's structure and ground state.", "The magnetic order is undecided, since the lowest states are too close to rank with confidence."]}, "run_times": {"this_property": ["The learned potential PET-OMat, first guess at the structure, which DFT may not use (12 atoms): 10 s on 4 vCPUs (AMD EPYC).", "The learned potential PET-OMat, screening and relaxations of candidate slabs, 4 runs: from 18 s (at most 96 atoms, 1 face) to 2.7 min (at most 96 atoms, 13 faces) on 16 vCPUs (Intel Xeon), summing to 4.2 min.", "r²SCAN relaxation in a fixed cell, 5 runs (spin-polarised, cell with vacuum): from 65 s (24 atoms, 54 k-points, 5 steps) to 3.0 min (48 atoms, 30 k-points, 4 steps) on 16 vCPUs (Intel Xeon), summing to 9.4 min.", "r²SCAN single point, 10 runs (spin-polarised): from 55 s (24 atoms, 117 k-points, cell with vacuum) to 5.3 min (48 atoms, 63 k-points, cell with vacuum) on 16 vCPUs (Intel Xeon), summing to 24 min.", "Together these used 10 vCPU-hours.", "These runs were for 5 cuts of its faces together."]}}